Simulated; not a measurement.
{"formula": "Am2O3", "space_group": "P-3m1", "property": "refractive index and optical absorption", "method": {"name": "r²SCAN by independent particles, moved to HSE06's gap, without excitons, local fields, phonons or spin–orbit coupling", "program": "dft"}, "notes": ["The remaining notes are on the crystal's structure and ground state.", "Nearly all the compounds of Am from which the hull is built are copies of like elements' compounds, so a missing competing phase is likelier than usual.", "A partly filled 5f shell has several states in r²SCAN, and a calculation can end in one that is up to 0.1 eV per atom above the lowest, with another gap and another ranking of the magnetic orders. In our tests against measurement, r²SCAN bound trivalent americium too weakly, by about 0.8 eV for each Am atom, and tetravalent by 0.4. So it can make americium divalent where it really isn't.", "The ground state's moments on americium are the spins alone, without the orbital moments that spin–orbit coupling brings. In trivalent americium, the usual kind, the orbital moment cancels the spin, so americium may really have no moment.", "r²SCAN puts the filled 5f levels of americium too high and the empty ones too low, so the real gap may be much wider than r²SCAN's, as it was by 1.5 to 2 eV in our tests of three dioxides.", "r²SCAN can choose the wrong magnetic order, or give one to a crystal that really has none."], "caution": "Some of these results are doubtful; see the notes after them.", "structure": {"cell": {"a": 3.828, "c": 5.821}, "sites": [["Am", "2d", "1/3", "2/3", 0.2408], ["O", "1a", 0, 0, 0], ["O", "2d", "1/3", "2/3", 0.6487]], "relaxed_in": "r²SCAN", "starting_structure": "a guess, made by putting other elements into another crystal's structure, with its cell estimated from like compounds, by learned potentials and a fit to DFT's volumes"}, "values": {"refractive_index_at_589_nm": null, "onset_of_direct_absorption_at_1_per_μm_eV": null}, "ground_state": {"method": "r²SCAN", "program": "dft", "energy_above_hull_meV_per_atom": 26, "magnetic_order": "antiferromagnetic"}, "notes_on_the_results": {"notes": ["The unshifted direct gap is under 0.15 eV. The dipoles grow as one over that gap, and a shift doesn't shrink them, so the absorption near the edge can be far too high. So none of the figures in these notes is given as a value.", "Optical spectrum by independent particles, in the DFT code with r²SCAN, without excitons, local fields, phonons or spin–orbit coupling. Every transition is moved up by 2.49 eV, which makes the least direct gap 2.55 eV, as in HSE06. The band gap in HSE06 is 2.36 eV, and without phonons nothing is absorbed between the two.", "The transition across r²SCAN's least direct gap is forbidden or nearly so: its Kane energy 2|p|²/m is under 0.01 eV. No transition at that point up to 3.0 eV higher has a mean Kane energy of 1 eV.", "Averaged over polarisations, absorption reaches 1 per μm (10⁴ cm⁻¹) at 2.55 eV, which is 0.19 eV above the band gap of 2.36 eV, and 10 per μm at 3.13 eV. At 589 nm (2.10 eV) there is none.", "Some polarisation reaches 1 per μm at 2.55 eV, and each has done so by 2.87 eV. But they don't all reach it at once until 3.05 eV, so no spread is given. By axis, it is first reached at 2.55 eV across c and 2.86 eV along c.", "Up to 10 eV, the mean ε₂, smoothed by 0.1 eV, has peaks of 6.3 at 3.4 eV, 4.3 at 5.9 eV and 4.6 at 9.4 eV.", "With the ions held, the mean permittivity is 5.46 in the static limit, for a long-wave index of 2.34 and a birefringence of 0.057. At 589 nm the mean refractive index is 2.49 (2.51 across c and 2.43 along c), with a birefringence of 0.081. The mean index rises by 0.2082 from 656 to 486 nm, for an Abbe number of 7.2, which doesn't count, since the crystal absorbs at or near those wavelengths.", "Sunlight (AM1.5G) offers 8.0 mA/cm² above the band gap of 2.36 eV, of which a film 500 nm thick on a mirror, with no reflection at its front, absorbs 3.7 by direct transitions. With only the radiative loss of a perfect absorber with that gap, the film's efficiency would be 7.0%.", "The shift exceeds the gap that it corrects, so the strength of the absorption near the edge is uncertain. In a magnet one shift for all transitions is crude, and those within an ion's own shell, which colour many such crystals, are missing. With Am, spin–orbit coupling could lower the edge by anything from almost nothing to about 1.2 eV, and no value from this spectrum is corrected for that. If p, d or f levels of Am form a band edge, spin–orbit coupling mixes them, which can brighten a weak or forbidden transition, though not one that parity forbids, and can shrink the spread between polarisations. r²SCAN misplaces the f levels of Am, so the transitions from or to them are unreliable.", "The remaining notes are on the crystal's structure and ground state.", "The crystal's relaxation began in space group C2/m with 15 atoms in the primitive cell, and ended within 0.03 Å of the higher symmetry of space group P-3m1.", "The crystal lies 26 meV per atom above another structure of this formula, a measured one (COD 4124688) in space group Ia-3."], "on_the_method": {"known_error": "Our tests don't cover a spectrum that fails its checks."}}, "run_times": {"this_property": ["HSE06 single point with band energies, 2 runs (10 atoms, 60 k-points, bands at 4 k-points, spin-polarised): 24 to 51 min each on 16 vCPUs.", "PBEsol+U single point, 2 runs (10 atoms, 30 k-points, spin-polarised): 11 to 17 s each on 4 vCPUs (Intel Xeon).", "PBEsol+U search for the lowest filling of the orbitals (10 atoms, 30 k-points, spin-polarised, light settings): 87 s on 4 vCPUs (Intel Xeon).", "r²SCAN single point with independent-particle optics, 2 runs (10 atoms, 648 k-points, spin-polarised): 70 s (1 k-point for the optics, 61 empty bands) and 13 min (80 empty bands, k·p interpolation between the k-points) on 16 vCPUs (Intel Xeon).", "Together these used 24 vCPU-hours."]}}